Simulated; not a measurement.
{"formula": "SrCu6Zn6", "space_group": "Immm", "property": "plasma frequency and Fermi velocity", "method": {"name": "r²SCAN", "program": "The DFT code and BoltzTraP2 26.3.1", "known_error": "In our tests on 28 metals, its plasma frequencies missed the measured ones by 13% in the median and were mostly too high, most of all in the magnets Fe and FeSn, at 1.7 and 2.6 times the measured."}, "notes": ["BoltzTraP2 interpolated the bands from 12189 irreducible k-points. The sums over the Fermi surface are at 300 K, without spin–orbit coupling. The plasma frequency is Drude's, unscreened. All electrons are taken to have one mean free path λ, which isn't calculated. Correlations that make electrons heavier are left out."], "structure": {"cell": {"a": 4.882, "b": 8.704, "c": 8.865}, "sites": [["Sr", "2a", 0, 0, 0], ["Cu", "4h", 0, 0.263, 0.5], ["Cu", "8k", 0.25, 0.25, 0.25], ["Zn", "4g", 0, 0.3509, 0], ["Zn", "4i", 0, 0, 0.3541], ["Zn", "4j", 0.5, 0, 0.2204]], "relaxed_in": "r²SCAN", "starting_structure": "a calculated one from the Alexandria database"}, "values": {"plasma_frequency_eV": 5.43, "rms_fermi_velocity_1e5_m_per_s": 7.16, "resistivity_times_mean_free_path_1e-16_ohm_m2": 12.9, "lowest_plasma_frequency_eV": 5.02, "highest_plasma_frequency_eV": 6.11, "resistivity_times_mean_free_path_along_best_axis_1e-16_ohm_m2": 10.7, "resistivity_times_mean_free_path_along_worst_axis_1e-16_ohm_m2": 14.6}, "ground_state": {"method": "r²SCAN", "program": "dft", "energy_above_hull_meV_per_atom": 47, "magnetic_order": "none"}, "notes_on_the_results": {"notes": ["The plasma frequency is 6.11 eV along b, 5.11 along c and 5.02 along a, with a root mean square of 5.43. On their own k-mesh, these sums have 0.32 states per eV and atom at the Fermi level.", "The resistivity times λ is 10.7 × 10⁻¹⁶ Ω m² along b, 14.1 along c and 14.6 along a, with a harmonic mean of 12.9."]}, "run_times": {"this_property": ["r²SCAN single point with band energies, 28 runs (13 atoms, 256 k-points): from 11 s (bands at 72 k-points) to 56 s (bands at 938 k-points) on 16 vCPUs, summing to 15 min.", "BoltzTraP2, band interpolation and Boltzmann transport, 4 runs (13 atoms): from 9 s (7 bands, 200 irreducible k-points) to 16 s (7 bands, 1,408 irreducible k-points) on 4 vCPUs (Intel Xeon), summing to 45 s.", "BoltzTraP2, band interpolation and Boltzmann transport, 2 runs (13 atoms, 7 bands): 75 s (4,508 irreducible k-points) and 7.2 min (12,189 irreducible k-points) on 32 vCPUs.", "Together these used 8.5 vCPU-hours."]}}